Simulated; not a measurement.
{"formula": "LaPtCl", "space_group": "R-3m", "property": "band gap", "method": {"name": "HSE06, without phonons or spin–orbit coupling, but for the values that name the coupling", "program": "dft", "known_error": "We have no test on such crystals, and in our tests on nine compounds of Pd, Pt or Ir without moments, none an oxide, fluoride or chloride, HSE06 missed the measured gap by 0.3 eV on average, either way."}, "notes": ["HSE06's band edges were sought on its k-mesh, at points where the ground state's bands lie at or near their edges, and where its own levels pointed to a narrower gap. So a place that symmetry doesn't fix is usually taken from those bands, and is only rough.", "The change that spin–orbit coupling makes to the gap is from HSE06 made self-consistent with it.", "Coordinates of k are in the reciprocal axes of the conventional cell."], "values": {"band_gap_eV": 1.41, "gap_type": "indirect", "valence_top_at": "near k = (0.14, 0.14, 1.5)", "conduction_bottom_at": "zone-boundary point k = (0, 0.5, 1)", "least_direct_gap_eV": 1.78, "least_direct_gap_at": "near k = (0.4, 0, 1)", "band_gap_with_spin_orbit_eV": 1.39, "least_direct_gap_with_spin_orbit_eV": 1.71}, "structure": {"cell": {"a": 4.32, "c": 29.633}, "sites": [["La", "6c", 0, 0, 0.0693], ["Pt", "6c", 0, 0, 0.3501], ["Cl", "6c", 0, 0, 0.2091]], "relaxed_in": "r²SCAN+rVV10", "starting_structure": "a calculated one from the Alexandria database"}, "ground_state": {"method": "r²SCAN+rVV10", "program": "dft", "energy_above_hull_meV_per_atom": 67, "band_gap_eV": 1.29, "band_gap_with_spin_orbit_eV": 1.27, "magnetic_order": "none"}, "run_times": {"this_property": ["HSE06 single point with band energies, 2 runs (6 atoms): 23 s (32 k-points, bands at 2 k-points) and 26 s (100 k-points, bands at 4 k-points) on 16 vCPUs (Intel Xeon).", "HSE06+SOC single point with band energies (6 atoms, 32 k-points, bands at 2 k-points): 45 s on 16 vCPUs (AMD EPYC).", "Together these used 25 vCPU-minutes."]}}